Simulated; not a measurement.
{"formula": "Hg2Mo2O7", "space_group": "P-1", "property": "electric field gradients and quadrupole couplings", "method": {"name": "r²SCAN", "program": "dft", "known_error": "These runs use's own PAW data, which differ from the ground state's."}, "notes": ["The gradients are for atoms at rest. Vzz is the tensor's principal value of largest size. A coupling is the size of eQVzz/h, for the isotope's tabulated quadrupole moment Q (Stone, IAEA, INDC(NDS)-0833, 2021). A site's number counts its element's sites in the structure's order.", "Spin–orbit coupling is left out, which can move the gradients at and beside Hg. In our tests it moved some heavy elements' by next to nothing, and Bi's in Bi₂Se₃ by over half.", "The remaining notes are on the crystal's structure and ground state.", "The gap in r²SCAN is typically 20 to 30% too narrow, by our tests."], "caution": "Some of these results are doubtful; see the notes after them.", "values": {"sites": {"Hg1": {"Vzz_1e21_V_per_m2": -57.4, "asymmetry": 0.09, "Vzz_axis": "towards a neighbouring O", "isotope": "201Hg", "quadrupole_coupling_size_MHz": 537, "highest_NQR_line_MHz": 269}, "Hg2": {"Vzz_1e21_V_per_m2": -57.4, "asymmetry": 0.07, "Vzz_axis": "towards a neighbouring O", "isotope": "201Hg", "quadrupole_coupling_size_MHz": 538, "highest_NQR_line_MHz": 269}, "Mo1": {"Vzz_1e21_V_per_m2": -8.98, "asymmetry": 0.82, "isotope": "95Mo", "quadrupole_coupling_size_MHz": 4.78, "highest_NQR_line_MHz": 1.3}, "Mo2": {"Vzz_1e21_V_per_m2": 8.54, "asymmetry": 0.38, "isotope": "95Mo", "quadrupole_coupling_size_MHz": 4.54, "highest_NQR_line_MHz": 1.33}, "O1": {"Vzz_1e21_V_per_m2": 5.44, "asymmetry": 0.75, "isotope": "17O", "quadrupole_coupling_size_MHz": 3.37, "highest_NQR_line_MHz": 0.929}, "O2": {"Vzz_1e21_V_per_m2": -2.55, "asymmetry": 0.46, "isotope": "17O", "quadrupole_coupling_size_MHz": 1.58, "highest_NQR_line_MHz": 0.456}, "O3": {"Vzz_1e21_V_per_m2": 6.34, "asymmetry": 0.08, "isotope": "17O", "quadrupole_coupling_size_MHz": 3.92, "highest_NQR_line_MHz": 1.18}, "O4": {"Vzz_1e21_V_per_m2": 3.52, "asymmetry": 0.9, "isotope": "17O", "quadrupole_coupling_size_MHz": 2.18, "highest_NQR_line_MHz": 0.586}, "O5": {"Vzz_1e21_V_per_m2": 2.64, "asymmetry": 0.75, "isotope": "17O", "quadrupole_coupling_size_MHz": 1.63, "highest_NQR_line_MHz": 0.451}, "O6": {"Vzz_1e21_V_per_m2": -2.5, "asymmetry": 0.74, "isotope": "17O", "quadrupole_coupling_size_MHz": 1.55, "highest_NQR_line_MHz": 0.427}, "O7": {"Vzz_1e21_V_per_m2": 6.87, "asymmetry": 0.76, "isotope": "17O", "quadrupole_coupling_size_MHz": 4.25, "highest_NQR_line_MHz": 1.17}}}, "structure": {"cell": {"a": 7.075, "b": 7.173, "c": 8.173, "alpha": 64.68, "beta": 66.87, "gamma": 67.11}, "sites": [["Hg", "2i", 0.1259, 0.3249, 0.3792], ["Hg", "2i", 0.3172, 0.173, 0.6335], ["Mo", "2i", 0.2004, 0.6219, 0.8787], ["Mo", "2i", 0.3098, 0.8728, 0.1367], ["O", "2i", 0.0344, 0.5, 0.8364], ["O", "2i", 0.0963, 0.0955, 0.1646], ["O", "2i", 0.2031, 0.7855, 0.0094], ["O", "2i", 0.2685, 0.6836, 0.3548], ["O", "2i", 0.3234, 0.7524, 0.6536], ["O", "2i", 0.3991, 0.3923, 0.9458], ["O", "2i", 0.4692, 0.0455, 0.8487]], "relaxed_in": "r²SCAN", "starting_structure": "a calculated one from the Materials Project"}, "ground_state": {"method": "r²SCAN", "program": "dft", "energy_above_hull_meV_per_atom": 0, "magnetic_order": "none"}, "notes_on_the_results": {"notes": ["We haven't compared a gradient at Hg1 and Hg2 with measurement, so the known error doesn't cover it.", "Where the asymmetry is near 1, Vzz's sign and axis say little."]}, "run_times": {"this_property": ["r²SCAN single point with electric field gradients (22 atoms, 144 k-points): 97 s on 4 vCPUs (Intel Xeon)."]}}